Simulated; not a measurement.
{"formula": "C2H15MgNO11S", "space_group": "P-1", "property": "refractive index and optical absorption", "method": {"name": "r²SCAN+rVV10 by independent particles, moved to HSE06's gap, without excitons, local fields, phonons or spin–orbit coupling", "program": "dft", "known_error": "In our tests on three crystals of molecules or rare-gas atoms the refractive index was 6 to 9% too high, partly because their relaxed cells are denser than the measured ones."}, "notes": ["The onsets rest on HSE06's gap, which is too narrow in such crystals, and leave out excitons, which lower a real edge and so take back much of that error, or reverse it. In our two tests, that gap lay 0.3 and 0.4 eV above the measured edge of absorption.", "Coordinates of k are in the reciprocal axes of the conventional cell.", "The remaining notes are on the crystal's structure and ground state.", "In a crystal of molecules, the gap in r²SCAN+rVV10 was typically 35 to 45% narrower than by G₀W₀ in our tests."], "structure": {"cell": {"a": 5.967, "b": 6.666, "c": 12.956, "alpha": 85.16, "beta": 83.12, "gamma": 83.23}, "sites": [["N", "2i", 0.101, 0.4991, 0.1563], ["H", "2i", 0.06, 0.1391, 0.4101], ["H", "2i", 0.0651, 0.032, 0.7906], ["H", "2i", 0.1408, 0.4489, 0.0824], ["H", "2i", 0.1611, 0.6363, 0.1586], ["H", "2i", 0.1903, 0.0133, 0.1789], ["H", "2i", 0.1914, 0.754, 0.6028], ["H", "2i", 0.1901, 0.4303, 0.739], ["H", "2i", 0.1864, 0.3955, 0.205], ["H", "2i", 0.2022, 0.6366, 0.814], ["H", "2i", 0.2569, 0.7411, 0.3716], ["H", "2i", 0.2845, 0.2341, 0.6049], ["H", "2i", 0.3392, 0.5133, 0.3545], ["H", "2i", 0.399, 0.7839, 0.0192], ["H", "2i", 0.4006, 0.3021, 0.4949], ["H", "2i", 0.4133, 0.8559, 0.8996], ["Mg", "1a", 0, 0, 0], ["Mg", "1g", 0, 0.5, 0.5], ["C", "2i", 0.1476, 0.4859, 0.8162], ["C", "2i", 0.2721, 0.3498, 0.896], ["O", "2i", 0.0406, 0.7348, 0.5855], ["O", "2i", 0.0633, 0.9561, 0.1543], ["O", "2i", 0.154, 0.2745, 0.975], ["O", "2i", 0.2034, 0.608, 0.3684], ["O", "2i", 0.2885, 0.3478, 0.5517], ["O", "2i", 0.2974, 0.0451, 0.7023], ["O", "2i", 0.3062, 0.8367, 0.9618], ["O", "2i", 0.3222, 0.977, 0.3882], ["O", "2i", 0.3915, 0.1487, 0.2162], ["O", "2i", 0.4826, 0.3269, 0.879], ["O", "2i", 0.4699, 0.7284, 0.636], ["S", "2i", 0.4859, 0.0866, 0.3168]], "relaxed_in": "r²SCAN+rVV10", "starting_structure": "a measured one from the Crystallography Open Database"}, "values": {"refractive_index_at_long_wavelengths": 1.53, "electronic_permittivity": 2.33, "refractive_index_at_589_nm": 1.53, "refractive_index_at_589_nm_by_polarisation": {"at 34° from b": 1.5, "at 46° from c": 1.53, "at 29° from a": 1.57}, "birefringence_at_long_wavelengths": 0.068, "birefringence_at_589_nm": 0.071, "abbe_number": 81, "onset_of_direct_absorption_at_1_per_μm_eV": 7.44, "onset_above_band_gap_eV": 0.09, "onset_of_direct_absorption_at_10_per_μm_eV": 8.09, "direct_absorption_at_589_nm_per_μm": 0, "efficiency_of_an_ideal_solar_cell_0.5_μm_thick_by_direct_absorption_percent": 0.0}, "ground_state": {"method": "r²SCAN+rVV10", "program": "dft", "energy_above_hull_meV_per_atom": 35, "magnetic_order": "none"}, "notes_on_the_results": {"notes": ["Every transition is moved up by 1.42 eV, which makes the least direct gap 7.37 eV, as in HSE06. That is also its band gap, to within 0.02 eV.", "The transition across r²SCAN+rVV10's least direct gap, at the zone-boundary point k = (0, 0.5, 0), is forbidden or nearly so: its Kane energy 2|p|²/m is under 0.01 eV. The first transition at that point whose mean Kane energy is 1 eV or more lies 0.70 eV higher.", "Some polarisation reaches 1 per μm at 7.42 eV, and at 7.68 eV all of them do, a spread of 0.26 eV. The first polarisation lies nearly perpendicular to the bc plane and the last at 39° from b, 72° apart.", "Up to 14 eV, the mean ε₂, smoothed by 0.1 eV, has peaks of 1.7 at 8.3 eV, 0.53 at 8.8 eV, 2.1 at 10.7 eV and 2.2 at 11.4 eV.", "The remaining notes are on the crystal's structure and ground state.", "Its volume ends 5% smaller than in the measured structure from which it began. The calculation leaves out thermal and zero-point expansion."]}, "run_times": {"this_property": ["HSE06 single point with band energies (62 atoms, 18 k-points, bands at 7 k-points): 35 s on 32 vCPUs (Intel Xeon).", "r²SCAN+rVV10 single point with independent-particle optics (62 atoms, 40 k-points, 20-point k-mesh for the optics, 252 bands, k·p interpolation between the k-points): 21 s on 16 vCPUs (AMD EPYC).", "r²SCAN+rVV10 single point with independent-particle optics (62 atoms, 40 k-points, 1 k-point for the optics, 100 empty bands): 26 s on 16 vCPUs (AMD EPYC).", "Together these used 31 vCPU-minutes."]}}